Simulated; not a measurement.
{"formula": "Ca2RuGa3", "space_group": "P6_3/mmc", "property": "Mössbauer parameters", "of": {"nucleus": "99Ru"}, "method": {"name": "r²SCAN", "program": "dft", "known_error": "In our tests its isomer shifts missed 11 measured ones by 0.06 mm/s on average, of a range of 1.9."}, "notes": ["The parameters are for atoms at rest. Velocities are for the γ ray of 89.4 keV. The coupling is eQVzz, for the excited level's tabulated quadrupole moment Q of +231 mb (Stone, IAEA, INDC(NDS)-0833, 2021).", "The isomer shift is against Ru metal, from the density at the nucleus by a straight line that is fitted to the measured shifts of 11 sites. Four of those are complex ions, which we calculated in salts of our own choice. We haven't compared this nucleus's calculated couplings with measured ones."], "values": {"sites": {"Ru": {"isomer_shift_mm_per_s": -0.35, "quadrupole_coupling_mm_per_s": -0.36, "Vzz_1e21_V_per_m2": -4.67, "asymmetry": 0, "Vzz_axis": "along c"}}}, "structure": {"cell": {"a": 5.535, "c": 8.666}, "sites": [["Ca", "4f", "1/3", "2/3", 0.0502], ["Ru", "2a", 0, 0, 0], ["Ga", "6h", 0.8407, 0.6814, 0.25]], "relaxed_in": "r²SCAN", "starting_structure": "a calculated one from the Open Quantum Materials Database"}, "ground_state": {"method": "r²SCAN", "program": "dft", "energy_above_hull_meV_per_atom": 0, "magnetic_order": "none"}, "notes_on_the_results": {"notes": ["By Löwdin's projections, Ru's d orbitals hold 7.49 electrons, and dxy + dx²−y² − (dxz + dyz)/2 − dz² is +0.11, with z along the axis of Vzz. These counts move charge from anions to cations, so they compare only between sites with like neighbours, and to about 0.03 electron. A positive imbalance makes Vzz more positive, but uneven p orbitals, which aren't counted, often outweigh it."]}, "run_times": {"this_property": ["r²SCAN single point with electric field gradients (12 atoms, 1,152 k-points): 13 s on 16 vCPUs (AMD EPYC).", "r²SCAN single point with electric field gradients (12 atoms, 486 k-points): 20 s on 4 vCPUs (AMD EPYC).", "r²SCAN single point (12 atoms, 486 k-points): 23 s on 4 vCPUs (AMD EPYC).", "Together these used 6.3 vCPU-minutes."]}}